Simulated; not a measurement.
{"formula": "Rb3Mg2NpSe6", "space_group": "C2/m", "property": "effective masses", "method": {"name": "r²SCAN+rVV10 without spin–orbit coupling or phonons, as the bare bands' conductivity masses, averaged over each edge's carriers at 300 K", "program": "The DFT code and BoltzTraP2 26.3.1"}, "notes": ["A carrier's mass is the harmonic mean over directions.", "The distance to the next band is the least at one k-point, among the states within 0.1 eV of the edge.", "The moments are held in their order, which a real crystal may have lost at 300 K. Another order, even of nearly the same energy, can halve or double a heavy mass.", "Values are capped at 50 mₑ. A heavier mass is only rough, and the interpolation's noise can make it far too light.", "In reality an actinide's 5f bands are much changed by spin–orbit coupling and by correlation, which are left out, so the figures for any edge that is made of them are only a rough guide.", "The remaining notes are on the crystal's structure and ground state.", "A partly filled 5f shell has several states in r²SCAN, and a calculation can end in one that is up to 0.1 eV per atom above the lowest, with another gap and another ranking of the magnetic orders.", "The ground state's moments on neptunium are the spins alone, without the orbital moments that spin–orbit coupling brings. The real moments on neptunium, and their order, may be quite different, or they may vanish.", "r²SCAN puts the filled 5f levels of neptunium too high and the empty ones too low, so the real gap may be much wider than r²SCAN's.", "r²SCAN+rVV10 can choose the wrong magnetic order, or give one to a crystal that really has none."], "caution": "Some of these results are doubtful; see the notes after them.", "structure": {"cell": {"a": 7.021, "b": 12.165, "c": 8.244, "beta": 106.45}, "sites": [["Rb", "2a", 0, 0, 0], ["Rb", "4g", 0, 0.3309, 0], ["Mg", "4h", 0, 0.1663, 0.5], ["Np", "2d", 0, 0.5, 0.5], ["Se", "4i", 0.2329, 0, 0.6918], ["Se", "8j", 0.2293, 0.3344, 0.6905]], "relaxed_in": "r²SCAN+rVV10", "starting_structure": "a calculated one from the Alexandria database"}, "values": {"electron_mass_mₑ": 3.9, "electron_masses_by_direction_mₑ": {"along a": 1.7, "along b": 6.0, "normal to the ab plane": "over 50"}, "electron_density_of_states_mass_mₑ": 6.0, "effective_density_of_conduction_states_at_300_K_per_cm3": 3.7e+20, "distance_to_the_next_conduction_band_of_its_spin_eV": 0.01, "hole_mass_mₑ": 6.7, "hole_masses_by_direction_mₑ": {"along a": 3.0, "along b": 9.6, "normal to the ab plane": "over 50"}, "hole_density_of_states_mass_mₑ": 5.5, "effective_density_of_valence_states_at_300_K_per_cm3": 3.2e+20, "distance_to_the_next_valence_band_of_its_spin_eV": 0.06}, "ground_state": {"method": "r²SCAN+rVV10", "program": "dft", "energy_above_hull_meV_per_atom": 58, "magnetic_order": "antiferromagnetic"}, "notes_on_the_results": {"notes": ["Electrons: 1.68 mₑ along a, 6.01 along b and 320 normal to the ab plane, with a harmonic mean of 3.92. Their density-of-states mass, with all bands and valleys, is 6.03 mₑ. At the edge's own wavevector, the next band of its spin lies 0.21 eV higher. Among the states within 0.1 eV of the edge, that vertical distance falls to about 0.01 eV.", "Holes: 3.03 mₑ along a, 9.58 along b and 67 normal to the ab plane, with a harmonic mean of 6.67. Their density-of-states mass, with all bands and valleys, is 5.51 mₑ. At the edge's own wavevector, the next band of its spin lies 0.23 eV lower. Among the states within 0.1 eV of the edge, that vertical distance falls to about 0.06 eV.", "HSE06 puts a band edge in another valley, so the masses may differ from these.", "The gap of these bands, 0.76 eV, is well under HSE06's, 1.28, so their edges may be other states than the real ones, or have other shapes.", "The magnetic cell is twice as large as the crystal's primitive cell. That folds the bands, so the next band can be the same one, brought from another wavevector."], "on_the_method": {"known_error": "We have no test on magnets or on bands as narrow as its electrons' and holes', whose masses depend strongly on the functional, and whose real carriers often hop as small polarons."}}, "run_times": {"this_property": ["r²SCAN+rVV10 single point with band energies, 5 runs (24 atoms, 72 k-points, spin-polarised): from 2.7 min (bands at 264 k-points) to 11 min (bands at 179 k-points) on 16 vCPUs, summing to 33 min.", "BoltzTraP2, band interpolation and Boltzmann transport (24 atoms, 22 bands, 450 irreducible k-points): 6 s on 4 vCPUs (Intel Xeon).", "Together these used 8.9 vCPU-hours."]}}